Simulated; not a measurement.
{"formula": "FeGaGe", "space_group": "Fddd", "property": "Bader charges", "method": {"name": "r²SCAN, with Bader's analysis of the density", "program": "our DFT code", "known_error": "In our tests on over 100 crystals, our DFT code's and VASP's mean charges of an element differed by 0.01 e in the median, and by about 0.3 e at most, in perchlorates, where our DFT code's match a calculation with all the electrons."}, "notes": ["A Bader charge is not an oxidation state: in a salt it's usually smaller, and in an alloy it also counts how the atoms share the space.", "Our own script averages the atoms' charges, and gives any maximum of the density on a bond between two like atoms of a non-metal or metalloid to those atoms.", "Electrons between the atoms, as in an electride, count as an atom's unless the density has a maximum there.", "The remaining notes are on the crystal's structure and ground state.", "r²SCAN puts the magnetic metals Cr, Fe and Co too low in energy beside many of their compounds, so one that has been made can seem unstable, most of all where that element is among its competing phases.", "r²SCAN can give a metal moments that are too large, or that the real one lacks, and can choose the wrong order."], "structure": {"origin_choice": 2, "cell": {"a": 4.835, "b": 8.602, "c": 16.556}, "sites": [["Fe", "16g", 0.125, 0.125, 0.2522], ["Ga", "16f", 0.125, 0.287, 0.125], ["Ge", "16g", 0.125, 0.125, 0.5443]], "relaxed_in": "r²SCAN", "starting_structure": "a calculated one from the Alexandria database"}, "values": {"mean_charges_e": {"Fe": -0.08, "Ga": 0.17, "Ge": -0.08}, "mean_basin_volumes_Å3": {"Fe": 11.9, "Ga": 14.6, "Ge": 16.5}}, "ground_state": {"method": "r²SCAN", "program": "our DFT code", "energy_above_hull_meV_per_atom": 94, "magnetic_order": "antiferromagnetic"}, "run_times": {"this_property": ["Our DFT code, r²SCAN single point with Bader charges (12 atoms, 480 k-points, spin-polarised): 81 s on 16 vCPUs (AMD EPYC)."]}}